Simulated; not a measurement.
{"film": "Cu", "face": "Cu(111)", "precursor": "Cu(hfac)2", "co_reactants": ["O2"], "abbreviations": {"Hhfac": "hexafluoroacetylacetone (enol), C5H2O2F6", "hfac": "hexafluoroacetylacetonate, C5HO2F6"}, "about": "A calculated cycle of thermal atomic layer deposition (ALD), in growth on one face of the film itself, so it says nothing of nucleation on another material. Its values are calculated, and use a measurement only where they say so. The precursor and the process may never have been tried, and volatility wasn't calculated. * marks an adsorbed species, (g) a gas and (s) a solid. Formulas show which atoms are joined, and no multiple bonds.", "caveat": "In rev-vdW-DF2's tests of this slab with Cl, CO and an adatom, a finer k-mesh than the energies' moved an energy of adsorption by up to 0.02 eV (1.4%), a wider cell (where the site was the same) by 0.03 eV (2.2%), and more held layers by 0.04 eV (3.0%), where the percentages are of those energies' mean size.", "series": ["Thermal ALD on Cu(111) with O2, in which the metal's precursor changes", "Thermal ALD on Cu(111) from Cu(hfac)2, in which the co-reactant changes", "Thermal ALD from Cu(hfac)2 and O2, in which the film or its face changes"], "conditions": "Cu(hfac)2 at 10 Pa for 2 s, then O2 at 100 Pa for 10 s, each followed by 5 s in vacuum.", "method": {"slab": "The slab was cut from the crystal at rev-vdW-DF2's lattice (a = 3.608 Å), and is 6.2 Å thick, with its lowest 50% of atoms held.", "dft": "Plane-wave PAW DFT in our DFT code. Each adsorbed fragment and each step was calculated alone on a slab about 11 to 14 Å wide. Learned potentials proposed poses and paths, and rev-vdW-DF2 gave the structures and the adsorbates' harmonic vibrations. r²SCAN+rVV10, optB88-vdW and RPBE are single points on those. optB88-vdW is close kin to rev-vdW-DF2, so their agreement shows little. RPBE has no dispersion, and can leave a molecule unbound on those structures, which acts as a false barrier to its landing, so its kinetics means little for bulky precursors.", "network": "The steps were listed by rule: the loss of each ligand, the scissions of small fragments, chosen transfers of H and of ligands, and the ways to volatile products. A step outside that list may be faster. A metal complex or silane that any of our cycles doses is taken only in the pose in which it lands, even where a step makes it on the face. Some have a form that is lower by 0.2 to about 2 eV, so such a step can be far too slow. A larger ligand breaks down only by the one or two routes that a rough search with the learned potential PET-MAD found easiest, and takes H in one order. That choice matters: for one Ru precursor, adding other cycles' carbon fragments cut the growth 7 to 600 times, and the precursor's own deposition thousands of times.", "rates": "Harmonic transition-state theory, on the adsorbates' own modes less a saddle's lowest, with those under 50 cm⁻¹ raised to that, and ideal gases with their full entropy. There's no tunnelling, and equivalent paths count once. Diffusion and a molecule's landing in its adsorbed state are assumed to have no barrier. An atom joins or leaves a solid, with no barrier, as a bare adatom. On a flat face a lone one usually lies well above the solid, so the last ligand may leave more easily at a real step or island. A metal atom can also do so with one of the face's O, as at a kink, and in a further run with one halogen. Either can give etching, which may or may not be real. Where DFT's layers of a compound film's own elements, or of Al or Zn, gather into islands, atoms also pass straight between those and the solids, which can speed etching as well as growth, though a step's values are a lone adatom's. Other atoms first have to leave theirs.", "simulation": "Our own mean-field rate equations, with 15 sites a nm² and nothing fitted to measurements, ran from the clean face for up to 100 cycles. Residues can go on building up for thousands, so even a growth that isn't marked as still changing may later fall, or stop. By-products never return, one with a metal, Si or B but no C or H leaves no faster than its vapour pressure in that functional allows (where it isn't also a reactant, and the calculated solids and 100 Pa of O2 can make it up; RPBE's is often many powers of ten above the others', and can give false etching), and the face keeps its structure. In a cycle, residues stay on top and block the face, and a solid that their chemical potentials favour is only noted. The precursor was also run by itself, on the steps that all its cycles on this face share, and once more with its metal's carbides, nitrides, oxides and phosphides free to grow and one atomic layer of the film within reach. Any carbon of its own can also become graphite, with no barrier, in a third such run, and in no other. In those three its own O, and its N except on a nitride, are crowded as its other fragments are. No other solid has a surface of its own, so the model can miss the growth of an oxide that ends a real window. The cycles ended sooner only where they repeated exactly, or were very slow to integrate. Any others are marked as still changing if their deposit varied by over 5% plus 0.005 atoms a nm² in the last 30, unless they swing. A swing's mean can depend on the time steps. Bare foreign adatoms that are under 1e-20 a site name no solid, unless the face also holds islands of them, or bare carbon chains.", "crowding": "A fragment's binding weakens as in DFT's layers of it, or of one with the same two or more atoms other than H, and steeply beyond the densest, which a small cell can make too sharp for a large ligand. Any other, and NH3, is raised by the layer's spreading pressure times its van der Waals footprint, and if it's volatile by at most its binding. Any attraction in DFT's layers is left out, unless single atoms gather into islands. A gas with a calculated vapour pressure counts as volatile above 1e-4 Pa, a sharp switch that can itself start or stop the growth. Only this cycle's own layers lend their curves, so another cycle on this face may crowd the same fragment differently. A molecule that may lie on top of the layer takes almost no room, so one that evaporates slowly can pile up past a layer. A metal complex's saddle is raised as its reactants are, and any other by the mean of its two sides. There are no hydrogen bonds between unlike species, so NH3 and H2O are hindered too much. In 5678 of our rev-vdW-DF2 calculations of a fragment or a saddle in a layer of another, made after this rule was chosen, the mean rise was 0.52 eV, and 0.80 eV by this rule, whose mean error was 0.50 eV (77% of the rises' mean size). 40% of those layers were of O, CO, Cl or F, and 75% on pure metals. A full layer can jam, since a step's products need their whole size in it, which can give a false lack of growth. Growth can be very sensitive to those sizes: making one residue 7% smaller cut one cycle's a hundredfold, and giving fragments that differ only in H their own sizes, in place of one, moved some onsets by over 200 K, in several functionals alike. The model also assumes that H crowds only H, that bare metal atoms crowd only each other, that a co-reactant's own O, N, halogen, Si, B, Al or Zn species crowd only each other (but for O beside a halide or oxide precursor), and that all the rest crowd each other. In DFT's layers those groups do crowd each other. The assumption stands in for a real layer's defects and for reactions on top of it, so the groups' amounts can add up to more than a real face holds. One further run has a single group. Where a layer was calculated in two cells, and its lone fragment binds more strongly in the wider one than in the narrower, that gain is left out, as is any smaller repulsion."}, "checks_against_measurements": ["This model missed our pass mark against published processes (70% of each outcome right, and temperatures within 50 K, better than guessing their median and 75% in order). So did an earlier version, whose cases guided its changes. It ran at its own doses, on flat faces, and is fitted to no case, but wasn't built blind to any. Growth counted, self-limited or not, at any temperature that the paper tried, unless one foreign solid stayed favoured. The figures are rev-vdW-DF2's. Its new cases are too few for a pass. Of 6 processes that grew the metal, it grew it in 3, but all of those are just old cases with one more dose. In 6 that grew an oxide or a nitride, it grew no metal, but nothing else either. For 7 precursors, its temperatures of decomposition were a mean 219 K from the published ones (42% of the absolute temperature; +162 K with its sign), or 120 K (23%; +40 K) if their carbon can become graphite, against 85 K for guessing their median. Many of the published ones are only upper bounds, and one is disputed. On the old cases, which are no test of the changes, it grew the metal in 19 of the 24 that did (RPBE in 4, and rev-vdW-DF2 in 2 if every adsorbate crowds every other), and wrongly in 3 of the 11 that didn't. It was off by 78 K (16%; +58 K) in 18 lowest reported temperatures of growth, against 47 K for guessing, and by 267 K (50%; +255 K) in 8 of decomposition, or 126 K (24%; +37 K) with graphite, against 86 K. Temperatures outside 50 to 650 °C count as those ends, and without graphite 9 of the 15 precursors didn't decompose below 650 °C. Most of the processes that grew the metal burn the ligands of Ru, Rh or Ir, and none confirms the model's growth from a chloride, or of a silicide or an aluminide.", "The model also missed our pass mark on published processes for Co, Cu, Ni, Pt, W and four nitrides, with no silicide or aluminide among them. They were listed beforehand, but the model was then changed after runs on closely related cycles, and a few weren't calculated. In rev-vdW-DF2 it grew the metal in 13 of 15 that did (7 if every adsorbate crowds every other, and 4 in RPBE), though two of those were only a Cu precursor's own decomposition. The count stayed at 13 until more of nitrogen's steps were added, which made it 14, but that came after these results had been seen, so the gain is no test. It grew the metal in just 2 of 12 more that had been set aside as poorer tests. It grew a conducting nitride in 2 of 10 that did, and only from 450 °C. Of 28 that gave an oxide, another nitride or nothing, it wrongly grew the conductor in 11 (4 with that crowding), and nothing in 14. With O₂ or O₃ as the only co-reactant, all 12 processes of Co, Cu, Ni and W really gave oxides, but it gave the metal in 7. It was off by a mean 122 K (23% of the absolute temperature; +89 K with its sign) in 11 lowest reported temperatures of growth, most of all on the nitrides, against 79 K for guessing their median. In 11 temperatures of decomposition, many only bounds and none on Cu or Ni, it was off by 264 K (51%; +264 K), or 135 K (26%; +84 K) with graphite, against 66 K. Those figures count as 650 °C the 2 that didn't grow below that, and the 7 that didn't decompose (1 with graphite).", "Against the tabulated enthalpies of 26 whole reactions of 12 precursors (halides, carbonyls and RuO₄), for each molecule of precursor, the mean absolute error was 1.57 eV (47% of the mean size) in rev-vdW-DF2, 1.59 (47%) in r²SCAN+rVV10, 1.94 (57%) in optB88-vdW and 1.76 (52%) in RPBE. Every one was too far uphill in every method, so the methods' spread doesn't show this error. VASP repeated three of them in all but RPBE, and was a further 0.05 to 0.36 eV uphill (2% to 13% of the error). In rev-vdW-DF2, 93 differences between them of over 0.3 eV (5.1 on average) were 15% off, and 95% had the right sign. So rev-vdW-DF2 missed our pass mark (0.5 eV and 15%). For 3 that burn two precursors' ligands, the mean absolute error was 5.53 eV (8.9% of the mean size) in rev-vdW-DF2, 4.46 (7.1%) in r²SCAN+rVV10, 5.67 (9.1%) in optB88-vdW and 4.88 (7.8%) in RPBE. So rev-vdW-DF2 missed our pass mark (the same).", "Against 15 barriers of small molecules on Ru, Rh, Ir and NiAl, derived from measurements (three are those of functionals that match molecular beams, one of them RPBE), the mean absolute error was 0.41 eV (46% of the mean size) in rev-vdW-DF2, 0.50 (55%) in r²SCAN+rVV10, 0.35 (39%) in optB88-vdW and 0.16 (18%) in RPBE. On average rev-vdW-DF2 put the 7 from the gas 0.56 eV (77%) too low, the 5 splittings on the surface 0.29 eV (31%) too low and the 3 recombinations 0.28 eV (22%) too high. In rev-vdW-DF2, 29 differences between them of over 0.2 eV (0.87 on average) were 58% off, and 86% had the right sign. So rev-vdW-DF2 missed our pass mark (0.2 eV and 25%, with differences under 50% off and 85% right in sign). RPBE met it. Trends between faces are barely tested. No measured case had a halogen, a precursor or a large ligand, or was on Mo or a silicide.", "Against 9 binding energies of H, O and small molecules on Ru, Rh and Ir, derived from measurements, the mean absolute error was 0.33 eV (29% of the mean size) in rev-vdW-DF2, 0.49 (43%) in r²SCAN+rVV10, 0.33 (29%) in optB88-vdW and 0.29 (25%) in RPBE. In rev-vdW-DF2, all of them were too strong. RPBE's error is mostly that of NH₃ and two alkanes, which it binds too weakly or not at all. In rev-vdW-DF2, 7 differences between them of over 0.2 eV (0.61 on average) were 25% off, and 100% had the right sign. So rev-vdW-DF2 missed our pass mark (0.2 eV and 25%, with differences under 50% off and 85% right in sign). Trends between faces are barely tested. No measured case had a halogen, a precursor or a large ligand, or was on Mo or a compound."], "this_network": {"fragments": 111, "steps": {"with a saddle": 175, "with an estimated top": 2, "dropped, since a fragment of theirs falls apart by itself": 1}, "layers": 12}, "how_steps_are_given": "Each functional's list is the reaction energy and the barrier (electronic, in eV), and log10 of the rate constant per second at 200, 300 and 400 °C. All are for the bare face, and count from reactants that lie apart, so crowding changes them. A rate is the constant times each reactant's coverage, and a landing's is for one site at its dose's pressure. The bonds and the prefactor are rev-vdW-DF2's, and the prefactor goes with the electronic barrier at 300 °C. The lists of fastest steps rank only scissions, chosen transfers and desorption, and not additions or most other reverse steps, which may be faster.", "cycle": {"simulation": "rev-vdW-DF2's at 650 °C", "outcome": "self-limited growth", "its last cycle's balance for each Cu atom, to two figures, without traces but with side reactions, which an endless supply of gas can make huge": "Cu(hfac)2(g) + 3.6 O2(g) → Cu(s) + 2.5 CF4(g) + 3.8 CO2(g) + 3.7 CO(g) + 2 HF(g)", "route": "One closed route along that cycle's net flows, for one unit of Cu. Others run beside it, so its net reaction needn't be the balance.", "net": {"reaction": "Cu(hfac)2(g) + 21/8 O2(g) → Cu(s) + 5/2 CF4(g) + 7/4 CO2(g) + 23/4 CO(g) + 2 HF(g)", "electronic energy, and free energy at 200, 300 and 400 °C with each gas at 1 bar, in eV": {"rev-vdW-DF2": [-7.71, -14.46, -15.75, -17.03], "r²SCAN+rVV10": [-6.92, -13.67, -14.95, -16.23], "optB88-vdW": [-7.91, -14.66, -15.95, -17.23], "RPBE": [-9.45, -16.2, -17.49, -18.77]}, "agreement": "The functionals agree on the sign at 300 °C, where they differ by up to 2.54 eV, or 16% of its mean size.", "by_other_methods": {"about": "Enthalpy at 298 K, partly from measurement. The gases and the solid's free atoms are in each method, in Gaussians, with rev-vdW-DF2's vibrations. The atoms condense by their elements' measured enthalpies of sublimation (CRC Handbook, 2000), and a compound forms from its elements in rev-vdW-DF2. It has no spin–orbit coupling, whose lowering of a heavy atom would put deposition further downhill. No rate or simulation uses it. Against the tabulated enthalpies of 12 reductions of gaseous halides and oxides by H₂, the mean absolute error was 0.46 eV (20% of the mean size) in ωB97M-V, 0.55 (23%) in ωB97M(2) and 0.35 (15%) in CCSD(T). So ωB97M-V missed our pass mark (0.5 eV and 15%). On the 26 reactions by which the slabs' methods were checked, the mean absolute error was 0.72 eV (21% of the mean size) in ωB97M-V, 0.85 (25%) in ωB97M(2) and 0.32 (9.4%) in CCSD(T). On the 3 that burn ligands, the mean absolute error was 1.68 eV (2.7% of the mean size) in ωB97M-V, 1.68 (2.7%) in ωB97M(2) and 0.32 (2.1%) in CCSD(T) (on the 1 that gave a value). No scored case had Rh or Ir.", "enthalpy_at_25_°C_eV": {"ωB97M-V": -10.43, "ωB97M(2)": -10.9}}}, "doses": [{"dose": "Cu(hfac)2", "sum": "Cu(hfac)2(g) → Cu(s) + 5/2 CF4(g) + 4 CO(g) + 2 HF(g) + 7/4 C2*", "steps": [{"step": "Cu(hfac)2(g) → Cu(hfac)2*", "rev-vdW-DF2": [-1.65, 0.0, 3.6, 3.5, 3.5], "r²SCAN+rVV10": [-2.08, 0.0, 3.6, 3.5, 3.5], "optB88-vdW": [-2.04, 0.0, 3.6, 3.5, 3.5], "RPBE": [0.42, 0.42, -5.9, -4.9, -4.2]}, {"step": "Cu(hfac)2* → Cu(hfac)* + hfac*", "rev-vdW-DF2": [0.04, 0.1, 11.5, 11.7, 11.9], "r²SCAN+rVV10": [-0.01, 0.11, 11.4, 11.6, 11.8], "optB88-vdW": [0.16, 0.16, 11.6, 11.8, 11.9], "RPBE": [-0.17, 0.04, 12.1, 12.2, 12.3], "bonds_at_the_saddle": "Cu–O 2.46 Å", "log10_prefactor": 12.6}, {"step": "Cu(hfac)* → Cu* + hfac*", "rev-vdW-DF2": [0.62, 0.69, 5.7, 7.0, 7.9], "r²SCAN+rVV10": [0.56, 0.67, 5.9, 7.1, 8.0], "optB88-vdW": [0.59, 0.63, 6.4, 7.5, 8.3], "RPBE": [1.07, 1.07, 1.6, 3.6, 5.0], "bonds_at_the_saddle": "Cu–O 3.89 Å", "log10_prefactor": 13.0}, {"step": "hfac* → CF3C(O)CC(CF3)O* + H*", "times": "2", "rev-vdW-DF2": [0.37, 1.15, 1.7, 3.6, 4.9], "r²SCAN+rVV10": [0.22, 1.15, 1.8, 3.6, 4.9], "optB88-vdW": [0.46, 1.26, 0.6, 2.6, 4.1], "RPBE": [0.62, 1.3, 0.2, 2.3, 3.8], "bonds_at_the_saddle": "C–H 1.70 Å", "log10_prefactor": 13.7}, {"step": "CF3C(O)CC(CF3)O* → CF2C(O)CC(CF3)O* + F*", "times": "2", "rev-vdW-DF2": [0.59, 0.94, 3.6, 5.3, 6.5], "r²SCAN+rVV10": [0.36, 0.93, 3.6, 5.3, 6.5], "optB88-vdW": [0.58, 0.91, 3.9, 5.5, 6.7], "RPBE": [0.94, 1.16, 1.2, 3.3, 4.8], "bonds_at_the_saddle": "C–F 1.98 Å", "log10_prefactor": 13.5}, {"step": "CF2C(O)CC(CF3)O* → CF3C(O)CC(CF)O* + F*", "times": "2", "rev-vdW-DF2": [0.03, 0.8, 5.1, 6.5, 7.5], "r²SCAN+rVV10": [-0.21, 0.7, 6.1, 7.3, 8.2], "optB88-vdW": [0.0, 0.75, 5.6, 7.0, 7.9], "RPBE": [0.19, 0.92, 3.8, 5.4, 6.6], "bonds_at_the_saddle": "C–F 2.04 Å", "log10_prefactor": 13.5}, {"step": "CF3C(O)CC(CF)O* → CF2C(O)CC(CF)O* + F*", "times": "2", "rev-vdW-DF2": [0.55, 0.79, 4.9, 6.4, 7.4], "r²SCAN+rVV10": [0.44, 0.79, 5.0, 6.4, 7.4], "optB88-vdW": [0.51, 0.75, 5.4, 6.7, 7.7], "RPBE": [0.67, 0.93, 3.4, 5.1, 6.3], "bonds_at_the_saddle": "C–F 2.06 Å", "log10_prefactor": 13.3}, {"step": "CF2C(O)CC(CF)O* → CF2C(O)CCO* + CF*", "times": "2", "rev-vdW-DF2": [0.09, 0.93, 3.5, 5.2, 6.3], "r²SCAN+rVV10": [0.1, 0.83, 4.5, 6.0, 7.0], "optB88-vdW": [0.05, 0.95, 3.2, 4.9, 6.1], "RPBE": [-0.14, 1.17, 0.9, 3.0, 4.4], "bonds_at_the_saddle": "C–C 2.13 Å", "log10_prefactor": 13.3}, {"step": "CF2C(O)CCO* → CFC(O)CCO* + F*", "times": "2", "rev-vdW-DF2": [-0.16, 0.58, 7.0, 8.1, 8.8], "r²SCAN+rVV10": [-0.4, 0.51, 7.8, 8.8, 9.4], "optB88-vdW": [-0.17, 0.56, 7.3, 8.3, 9.0], "RPBE": [-0.02, 0.69, 5.9, 7.2, 8.1], "bonds_at_the_saddle": "C–F 2.15 Å", "log10_prefactor": 13.2}, {"step": "CFC(O)CCO* → CFCO* + CCO*", "times": "2", "rev-vdW-DF2": [0.15, 0.59, 7.2, 8.3, 9.0], "r²SCAN+rVV10": [-0.03, 0.57, 7.4, 8.4, 9.2], "optB88-vdW": [0.21, 0.58, 7.3, 8.3, 9.1], "RPBE": [0.16, 0.61, 7.0, 8.1, 8.9], "bonds_at_the_saddle": "C–C 2.25 Å", "log10_prefactor": 13.5}, {"step": "CFCO* → CCO* + F*", "times": "2", "rev-vdW-DF2": [-1.49, 0.33, 9.9, 10.5, 11.0], "r²SCAN+rVV10": [-1.73, 0.44, 8.7, 9.6, 10.2], "optB88-vdW": [-1.6, 0.22, 11.0, 11.5, 11.8], "RPBE": [-1.52, 0.25, 10.7, 11.2, 11.6], "bonds_at_the_saddle": "C–F 1.78 Å", "log10_prefactor": 13.4}, {"step": "CCO* → CO* + C*", "times": "4", "rev-vdW-DF2": [1.94, 2.43, -12.3, -7.8, -4.7], "r²SCAN+rVV10": [1.86, 2.45, -12.5, -8.0, -4.9], "optB88-vdW": [2.0, 2.46, -12.5, -8.1, -4.9], "RPBE": [2.12, 2.56, -13.6, -8.9, -5.7], "bonds_at_the_saddle": "C–C 2.06 Å", "log10_prefactor": 13.6}, {"step": "CO* → CO(g)", "times": "4", "rev-vdW-DF2": [0.93, 0.93, 6.4, 7.9, 9.0], "r²SCAN+rVV10": [1.14, 1.14, 4.1, 6.1, 7.4], "optB88-vdW": [0.86, 0.86, 7.1, 8.5, 9.5], "RPBE": [0.47, 0.47, 11.2, 11.9, 12.4], "log10_prefactor": 16.1}, {"step": "2 C* → C2*", "times": "7/4", "note": "Its top isn't a converged saddle, but is held where a learned potential's was.", "rev-vdW-DF2": [-3.13, 0.0, 13.0, 13.1, 13.1], "r²SCAN+rVV10": [-3.19, 0.0, 13.0, 13.1, 13.1], "optB88-vdW": [-3.19, 0.0, 13.0, 13.1, 13.1], "RPBE": [-3.19, 0.0, 13.0, 13.1, 13.1], "log10_prefactor": 13.1}, {"step": "C* + F* → CF*", "times": "1/2", "rev-vdW-DF2": [-0.65, 1.08, 1.9, 3.9, 5.3], "r²SCAN+rVV10": [-0.35, 1.31, -0.6, 1.9, 3.6], "optB88-vdW": [-0.61, 1.09, 1.8, 3.8, 5.2], "RPBE": [-0.87, 0.99, 2.9, 4.7, 6.0], "bonds_at_the_saddle": "C–F 2.08 Å", "log10_prefactor": 13.4}, {"step": "CF* + F* → CF2*", "times": "5/2", "rev-vdW-DF2": [0.32, 1.01, 2.7, 4.6, 5.9], "r²SCAN+rVV10": [0.57, 1.21, 0.6, 2.8, 4.4], "optB88-vdW": [0.33, 0.99, 2.9, 4.8, 6.1], "RPBE": [0.17, 0.96, 3.2, 5.0, 6.3], "bonds_at_the_saddle": "F–C 2.03 Å", "log10_prefactor": 13.5}, {"step": "CF2* + F* → CF3*", "times": "5/2", "rev-vdW-DF2": [-0.24, 0.25, 10.0, 10.5, 10.8], "r²SCAN+rVV10": [-0.04, 0.32, 9.3, 9.9, 10.3], "optB88-vdW": [-0.23, 0.24, 10.2, 10.6, 11.0], "RPBE": [-0.44, 0.2, 10.6, 11.0, 11.2], "bonds_at_the_saddle": "C–F 2.24 Å", "log10_prefactor": 12.7}, {"step": "CF3* + F* → CF4*", "times": "5/2", "rev-vdW-DF2": [-0.23, 1.59, -3.1, -0.1, 2.0], "r²SCAN+rVV10": [0.05, 1.81, -5.4, -2.0, 0.3], "optB88-vdW": [-0.13, 1.61, -3.3, -0.3, 1.8], "RPBE": [-0.73, 1.25, 0.5, 2.9, 4.5], "bonds_at_the_saddle": "F–C 2.14 Å", "log10_prefactor": 13.9}, {"step": "CF4* → CF4(g)", "times": "5/2", "rev-vdW-DF2": [0.13, 0.13, 13.0, 13.1, 13.1], "r²SCAN+rVV10": [0.2, 0.2, 12.9, 13.1, 13.1], "optB88-vdW": [0.2, 0.2, 13.0, 13.1, 13.1], "RPBE": [-0.08, 0.0, 13.0, 13.1, 13.1], "log10_prefactor": 14.3}, {"step": "F* + H* → HF*", "times": "2", "rev-vdW-DF2": [0.23, 1.08, 2.9, 4.8, 6.2], "r²SCAN+rVV10": [0.61, 1.38, -0.3, 2.2, 4.0], "optB88-vdW": [0.25, 1.1, 2.7, 4.7, 6.1], "RPBE": [-0.12, 0.96, 4.2, 5.9, 7.2], "bonds_at_the_saddle": "F–H 1.49 Å", "log10_prefactor": 14.4}, {"step": "HF* → HF(g)", "times": "2", "rev-vdW-DF2": [0.15, 0.15, 11.9, 12.1, 12.2], "r²SCAN+rVV10": [0.2, 0.2, 11.4, 11.6, 11.8], "optB88-vdW": [0.17, 0.17, 11.7, 11.9, 12.0], "RPBE": [0.02, 0.02, 13.0, 13.1, 13.1], "log10_prefactor": 13.4}, {"step": "Cu* → Cu(s)", "reaction_energy_eV": {"rev-vdW-DF2": -0.81, "r²SCAN+rVV10": -0.97, "optB88-vdW": -0.76, "RPBE": -0.7}}]}, {"dose": "O2", "sum": "21/8 O2(g) + 7/4 C2* → 7/4 CO2(g) + 7/4 CO(g)", "steps": [{"step": "O2(g) → O2*", "times": "21/8", "rev-vdW-DF2": [-0.99, 0.0, 5.2, 5.1, 5.1], "r²SCAN+rVV10": [-1.16, 0.0, 5.2, 5.1, 5.1], "optB88-vdW": [-1.06, 0.0, 5.2, 5.1, 5.1], "RPBE": [-0.18, 0.0, 3.2, 3.0, 2.9]}, {"step": "O2* → 2 O*", "times": "21/8", "rev-vdW-DF2": [-2.51, 0.09, 12.3, 12.4, 12.5], "r²SCAN+rVV10": [-2.81, 0.12, 12.0, 12.2, 12.4], "optB88-vdW": [-2.51, 0.08, 12.4, 12.6, 12.6], "RPBE": [-2.35, 0.13, 11.9, 12.1, 12.3], "bonds_at_the_saddle": "O–O 1.74 Å", "log10_prefactor": 13.3}, {"step": "C2* + O* → CCO*", "times": "7/4", "rev-vdW-DF2": [-1.55, 1.54, -3.0, -0.2, 1.8], "r²SCAN+rVV10": [-1.17, 1.84, -6.2, -2.8, -0.4], "optB88-vdW": [-1.55, 1.54, -3.0, -0.2, 1.8], "RPBE": [-2.01, 1.5, -2.5, 0.2, 2.2], "bonds_at_the_saddle": "C–O 1.82 Å", "log10_prefactor": 13.4}, {"step": "CCO* + O* → CC(O)O*", "times": "7/4", "rev-vdW-DF2": [0.86, 1.18, 0.2, 2.4, 3.9], "r²SCAN+rVV10": [1.08, 1.3, -1.1, 1.3, 3.0], "optB88-vdW": [0.9, 1.21, -0.1, 2.1, 3.6], "RPBE": [0.78, 1.28, -0.9, 1.5, 3.1], "bonds_at_the_saddle": "C–O 1.79 Å", "log10_prefactor": 12.8}, {"step": "CC(O)O* → CO2* + C*", "times": "7/4", "rev-vdW-DF2": [0.43, 0.76, 5.6, 7.0, 8.0], "r²SCAN+rVV10": [0.47, 0.78, 5.4, 6.9, 7.9], "optB88-vdW": [0.41, 0.75, 5.7, 7.1, 8.1], "RPBE": [0.1, 0.69, 6.3, 7.6, 8.5], "bonds_at_the_saddle": "C–C 2.13 Å", "log10_prefactor": 13.7}, {"step": "CO2* → CO2(g)", "times": "7/4", "rev-vdW-DF2": [0.14, 0.14, 12.6, 12.7, 12.8], "r²SCAN+rVV10": [0.21, 0.21, 11.9, 12.1, 12.2], "optB88-vdW": [0.19, 0.19, 12.1, 12.3, 12.4], "RPBE": [-0.08, 0.0, 13.0, 13.1, 13.1], "log10_prefactor": 14.0}, {"step": "C* + O* → CO*", "times": "7/4", "rev-vdW-DF2": [-2.74, 0.99, 3.0, 4.8, 6.1], "r²SCAN+rVV10": [-2.49, 1.15, 1.2, 3.3, 4.8], "optB88-vdW": [-2.74, 0.99, 3.0, 4.8, 6.1], "RPBE": [-3.07, 0.97, 3.2, 5.0, 6.2], "bonds_at_the_saddle": "C–O 2.02 Å", "log10_prefactor": 13.5}, {"step": "CO* → CO(g)", "times": "7/4", "values": "as above"}]}]}, "competing_reactions": {"fastest_steps_of_each_reactant_and_ligand": {"Cu(hfac)2*": [{"step": "Cu(hfac)2* → Cu(hfac)* + hfac*", "values": "as above"}, {"step": "Cu(hfac)2* + O* → Cu(CF3C(O)CC(CF3)O)(hfac)* + OH*", "rev-vdW-DF2": [-0.21, 0.78, 6.2, 7.3, 8.2], "r²SCAN+rVV10": [-0.43, 0.73, 6.7, 7.8, 8.6], "optB88-vdW": [-0.12, 0.82, 5.8, 7.0, 7.9], "RPBE": [0.36, 1.37, -0.1, 2.2, 3.8], "bonds_at_the_saddle": "C–H 1.42 Å, H–O 1.24 Å", "log10_prefactor": 14.2}, {"step": "Cu(hfac)2* + H* → Cu(hfac)* + Hhfac*", "rev-vdW-DF2": [0.15, 5.1, 6.6, 7.7], "r²SCAN+rVV10": [0.53, 1.07, 2.7, 4.6, 6.0], "optB88-vdW": [0.25, 0.87, 4.8, 6.3, 7.4], "RPBE": [-0.54, 0.67, 6.9, 8.1, 8.9], "bonds_at_the_saddle": "Cu–O 2.40 Å, O–H 1.35 Å", "log10_prefactor": 14.0}, {"step": "Cu(hfac)2* → Cu(hfac)2(g)", "rev-vdW-DF2": [1.65, 1.65, 0.3, 3.3, 5.3], "r²SCAN+rVV10": [2.08, 2.08, -4.2, -0.5, 2.1], "optB88-vdW": [2.04, 2.04, -3.8, -0.1, 2.4], "RPBE": [-0.42, 0.0, 13.0, 13.1, 13.1], "log10_prefactor": 17.8}], "O2*": [{"step": "O2* → 2 O*", "values": "as above"}, {"step": "O2* → O2(g)", "rev-vdW-DF2": [0.99, 0.99, 6.3, 8.0, 9.2], "r²SCAN+rVV10": [1.16, 1.16, 4.5, 6.6, 8.0], "optB88-vdW": [1.06, 1.06, 5.6, 7.4, 8.7], "RPBE": [0.18, 0.18, 13.0, 13.1, 13.1], "log10_prefactor": 16.8}], "hfac*": [{"step": "hfac* + O* → CF3C(O)CC(CF3)O* + OH*", "rev-vdW-DF2": [-0.19, 0.71, 6.3, 7.3, 8.1], "r²SCAN+rVV10": [-0.28, 0.77, 5.6, 6.7, 7.6], "optB88-vdW": [-0.12, 0.77, 5.6, 6.8, 7.6], "RPBE": [0.05, 0.87, 4.5, 5.9, 6.8], "bonds_at_the_saddle": "C–H 1.35 Å, H–O 1.30 Å", "log10_prefactor": 13.5}, {"step": "hfac* → CF2C(O)CHC(CF3)O* + F*", "rev-vdW-DF2": [0.14, 0.92, 3.3, 4.9, 6.0], "r²SCAN+rVV10": [-0.16, 0.85, 4.0, 5.5, 6.5], "optB88-vdW": [0.12, 0.87, 3.8, 5.3, 6.4], "RPBE": [0.69, 1.33, -1.2, 1.2, 2.9], "bonds_at_the_saddle": "C–F 1.93 Å", "log10_prefactor": 13.0}, {"step": "hfac* → CF3C(O)CC(CF3)O* + H*", "values": "as above"}]}, "the_precursor_alone": {"about": "One dose and purge of the precursor on the clean face at 400 °C, in rev-vdW-DF2's simulation.", "gases_given_off_less_taken_up_per_nm2": {"Cu(hfac)2(g)": -2.0, "HF(g)": 1.2, "Hhfac(g)": 1.1, "C2H2(g)": 0.13, "H2(g)": 0.056, "C2H4(g)": 0.018}, "left_on_each_nm2": {"CF3C(O)CC(CF3)O*": 2.5, "F*": 0.67, "CCO*": 0.62}, "one_of_its_routes": "Cu(hfac)2(g) → Cu(s) + Hhfac(g) + CF3C(O)CC(CF3)O*", "steps": [{"step": "Cu(hfac)2(g) → Cu(hfac)2*", "values": "as above"}, {"step": "Cu(hfac)2* → Cu(hfac)* + hfac*", "values": "as above"}, {"step": "Cu(hfac)* → Cu* + hfac*", "values": "as above"}, {"step": "hfac* → CF3C(O)CC(CF3)O* + H*", "values": "as above"}, {"step": "hfac* + H* → Hhfac*", "rev-vdW-DF2": [0.1, 0.88, 4.4, 6.0, 7.1], "r²SCAN+rVV10": [0.54, 1.17, 1.4, 3.5, 5.0], "optB88-vdW": [0.1, 0.91, 4.1, 5.8, 6.9], "RPBE": [-0.38, 0.68, 6.5, 7.8, 8.6], "bonds_at_the_saddle": "O–H 1.37 Å", "log10_prefactor": 13.7}, {"step": "Hhfac* → Hhfac(g)", "rev-vdW-DF2": [0.47, 0.47, 12.9, 13.1, 13.1], "r²SCAN+rVV10": [0.67, 0.67, 10.7, 11.8, 12.5], "optB88-vdW": [0.66, 0.66, 10.8, 11.9, 12.6], "RPBE": [-0.35, 0.0, 13.0, 13.1, 13.1], "log10_prefactor": 17.2}, {"step": "Cu* → Cu(s)", "values": "as above"}]}, "by_thermodynamics": {"about": "Each reactant's most favourable overall reaction by itself or with the film, whatever its rate, among the calculated solids and this network's gases, by rev-vdW-DF2's free energy at 300 °C.", "Cu(hfac)2": {"reaction": "Cu(hfac)2(g) → Cu(s) + 11/2 C(s) + 5/2 CF4(g) + 2 CO2(g) + 2 HF(g)", "electronic energy, and free energy at 200, 300 and 400 °C with each gas at 1 bar, in eV": {"rev-vdW-DF2": [-4.89, -8.8, -9.55, -10.29], "r²SCAN+rVV10": [-4.57, -8.49, -9.24, -9.98], "optB88-vdW": [-4.75, -8.67, -9.42, -10.16], "RPBE": [-5.14, -9.05, -9.8, -10.54]}, "agreement": "The functionals agree on the sign at 300 °C, where they differ by up to 0.56 eV, or 6% of its mean size."}, "O2": {"reaction": "4 Cu(s) + O2(g) → 2 Cu2O(s)", "electronic energy, and free energy at 200, 300 and 400 °C with each gas at 1 bar, in eV": {"rev-vdW-DF2": [-2.82, -2.08, -1.93, -1.79], "r²SCAN+rVV10": [-2.95, -2.21, -2.06, -1.92], "optB88-vdW": [-3.21, -2.47, -2.33, -2.18], "RPBE": [-1.99, -1.24, -1.1, -0.95]}, "agreement": "The functionals agree on the sign at 300 °C, where they differ by up to 1.23 eV, or 66% of its mean size."}}, "decomposition_in_the_gas": {"method": "Single points in Gaussian bases in our DFT code, on PBE0-D3(BJ) structures, for the single steps that a search with the learned potential OrbMol-v2 found likeliest. Saddles have transition-state theory's rates, and bonds that break without one a ceiling, from rejoining at every collision. The rates are for 10 Pa of the vapour in 100 Pa of N2, and are forward ones alone, so less is lost where the products rejoin. Surfaces, chains and routes of several steps aren't counted, and can be far faster. Against 5 measured rates of silanes' and aluminium alkyls' eliminations at high pressure, the rates were off by a mean factor of 18.1 in ωB97M-V, 19.8 in PBE0-D3(BJ) and 86.0 in r²SCAN-D4. As free-energy barriers, in ωB97M-V, 8 differences between them of over 0.2 eV (0.68 on average) were 29% off, and 100% had the right sign. So ωB97M-V missed our pass mark (tenfold, with differences under 50% off and 85% right in sign). No transition metal's rate was checked, nor the slowing at low pressure. These rates aren't in the simulation.", "Cu(hfac)2": {"fastest_at_400_°C": "Cu(hfac)2 → Cu(hfac) + hfac", "log10 of a ceiling on the calculated channels' forward rate per second at 200, 300 and 400 °C": {"ωB97M-V": [-12.0, -6.1, -2.0], "PBE0-D3(BJ)": [-12.3, -6.5, -2.4], "r²SCAN-D4": [-9.9, -5.6, -2.3], "ωB97M(2)": [-8.6, -3.4, 0.3]}}, "O2": {"fastest_at_400_°C": "O2 → 2 O", "log10 of a ceiling on the calculated channels' forward rate per second at 200, 300 and 400 °C": {"ωB97M-V": [-48.3, -38.7, -32.0], "PBE0-D3(BJ)": [-49.1, -39.4, -32.5], "r²SCAN-D4": [-51.4, -41.2, -34.1], "ωB97M(2)": [-47.9, -38.4, -31.7], "CCSD(T)": [-45.8, -36.6, -30.2]}}}}, "simulated_growth": {"about": "Simulated every 25 °C. Growth is the metal's atoms a nm² in the last cycle, and counts from 0.15. It's unlimited, as in chemical vapour deposition, if it's over 30 or if a dose of the precursor by itself still deposits over a quarter as much after 200 to 1,900 s of it, on the shared steps, which lack any traps or routes that this cycle's add. That deposit may then still be changing, by tenfold or more. What one reactant deposits otherwise is named at about that share, and etching is a net loss of the metal. Such rates assume an endless supply of gas. Self-limited growth needn't be saturated, since the cycle may clear the residues that stop a reactant by itself. A window is where growth is self-limited, the metal's share of the deposit is within 9 at.% of the film's, the precursor doesn't go on depositing with its residues, and no foreign solid is named. One is named only if it's favoured at the end of every dose (in unlimited growth, of the precursor's), among the elements and the incomplete set of compounds, nearly all binary, that were calculated. The face also has to hold over one atom a nm² of each of its foreign elements, even if only in whole ligands, so a solid may be favoured within a window too. Of several, the one that gains most for each of its atoms is named, though another may be more stable. Wherever growth passed those tests as self-limited, up to five cycles were also run with the precursor's dose 100 times as long, and likewise with that of any co-reactant with Al or Zn. The precursor's part of a deposit is its metal, and that co-reactant's is all the rest. Unless that part was then under 4.5 atoms a nm², or under 7.5 times the usual growth, whole runs followed with the dose 10 and 100 times as long, and one that swings gives its mean. A rise from one length to the next is steep if each usual dose's length adds over 0.15 atoms a nm², and over a quarter of the usual growth. Growth doesn't count as self-limited where that part passes 45 atoms a nm² (80 for the precursor on a metal, with a co-reactant of Si or B, or with one of Al or Zn where the precursor alone deposits under 0.15) with or after a steep rise, even if it then levels off. Where the hundredfold dose gave under 45, but over 13.5 and over 22.5 times the usual growth, a dose 1,000 times as long was run too, which counts only if its own rise is steep. All those runs start from the clean face, which a longer dose can poison sooner, so a rise can be missed. The amounts are given up to 400 °C, and not for the further runs. All four functionals put every checked deposition from a halide, a carbonyl or RuO4 too far uphill, by about half of its enthalpy's mean size, so a lack of growth, or etching, may be false even where they agree.", "doubt": "With O2 or O3 alone, all 12 checked published processes of Co, Cu, Ni and W gave oxides, which can't grow in these cycles, so the growth of metallic Cu is probably false. As the precursor lands, a ligand already lets go of much of its hold on the metal, so its binding includes that, and its first barriers aren't those of the whole molecule. Whether a search finds such a form is partly chance, and can make similar precursors' binding differ by over 2 eV. The precursor's carbon has no sink in the model's main runs, so any that stays shuts the face, and limits the growth by assumption. A lack of deposition by the precursor alone, or a window's upper end, is therefore no sign that it's stable. In the other limit, if its carbon can also become graphite with no barrier, which may be too easy, the precursor alone still stops up to 650 °C in rev-vdW-DF2. Other residues, or fragments that don't reach bare C, can still shut the face, so that is no sign of stability either. Near or below the simulated amounts of O*, DFT's layers rebuild the face or react, so their saturation is unsure, and a real face may go on reacting.", "rev-vdW-DF2": {"outcomes": {"50 to 425 °C": "no growth of Cu, with solid C favoured", "450 to 550 °C": "no growth of Cu, with solid CuF2 favoured", "575 to 625 °C": "no growth of Cu", "650 °C": "self-limited growth"}, "°C": [100, 150, 200, 250, 300, 350, 400], "Cu in a cycle": [0, 0, 0, 0, 0, 0, 0], "Cu from the precursor alone, with no sink for its carbon": [0, 0, 0, 0, 0, 0, 0], "Cu from the precursor alone, if its residues can form solids, and its carbon graphite, with no barrier": [0, 0, 0, 0, 0, 0, 0], "C left in broken ligands by its first dose": [3.1, 10, 14, 14, 14, 14, 14], "at_400_°C_where_the_cycles_give_no_growth": {"left_on_each_nm2": {"F*": 9.7, "O*": 7.7, "CF3C(O)CC(CF3)O*": 0.7}}}, "r²SCAN+rVV10": {"outcomes": {"50 to 350 °C": "no growth of Cu, with solid C favoured", "375 to 450 °C": "no growth of Cu, with solid CuF2 favoured", "475 to 500 °C": "no growth of Cu, with solid CuO favoured", "525 to 550 °C": "no growth of Cu, with solid CuF2 favoured", "575 to 650 °C": "no growth of Cu"}, "°C": [100, 150, 200, 250, 300, 350, 400], "Cu in a cycle": [0, 0, 0, 0, 0, 0, 0], "Cu from the precursor alone, with no sink for its carbon": [0, 0, 0, 0, 0, 0, 0], "Cu from the precursor alone, if its residues can form solids, and its carbon graphite, with no barrier": [0, 0, 0, 0, 0, 0, 0], "C left in broken ligands by its first dose": [3.9, 11, 14, 14, 12, 11, 10], "at_400_°C_where_the_cycles_give_no_growth": {"left_on_each_nm2": {"F*": 12, "O*": 8.9}}}, "optB88-vdW": {"outcomes": {"50 to 450 °C": "no growth of Cu, with solid C favoured", "475 to 600 °C": "no growth of Cu, with solid CuF2 favoured", "625 to 650 °C": "no growth of Cu"}, "°C": [100, 150, 200, 250, 300, 350, 400], "Cu in a cycle": [0, 0, 0, 0, 0, 0, 0], "Cu from the precursor alone, with no sink for its carbon": [0, 0, 0, 0, 0, 0, 0], "Cu from the precursor alone, if its residues can form solids, and its carbon graphite, with no barrier": [0, 0, 0, 0, 0, 0, 0], "C left in broken ligands by its first dose": [0.4, 4.8, 12, 14, 14, 14, 13], "at_400_°C_where_the_cycles_give_no_growth": {"left_on_each_nm2": {"F*": 9.2, "O*": 8.2, "CF3C(O)CC(CF3)O*": 0.83}}}, "RPBE": {"outcomes": {"50 to 375 °C": "no growth of Cu, with solid Cu2O favoured", "400 to 650 °C": "no growth of Cu"}, "°C": [100, 150, 200, 250, 300, 350, 400], "Cu in a cycle": [0, 0, 0, 0, 0, 0, 0], "Cu from the precursor alone, with no sink for its carbon": [0, 0, 0, 0, 0, 0, 0], "Cu from the precursor alone, if its residues can form solids, and its carbon graphite, with no barrier": [0, 0, 0, 0, 0, 0, 0], "C left in broken ligands by its first dose": [0, 0, 0, 0, 0, 0, 0], "at_400_°C_where_the_cycles_give_no_growth": {"left_on_each_nm2": {"O*": 6.7, "F*": 0.21}, "most_limiting_step": "Cu(hfac)2* → Cu(hfac)* + hfac*, in the dose and purge of Cu(hfac)2. Its barrier on the bare face is 0.04 eV. Made ten times faster both ways, it raises the growth a few cycles later from 0.00019 to 0.00087, the most of 43 tried that pile up no residue. Over the last 20 of 200 more cycles the mean growth is 0.00049 with that haste, and 0.00015 without."}}, "rev-vdW-DF2, if every adsorbate crowds every other": {"50 to 75 °C": "no growth of Cu", "100 to 325 °C": "no growth of Cu, with solid C favoured", "350 °C": "no growth of Cu, with solid CuF2 favoured", "375 to 400 °C": "no growth of Cu, with solid CuO favoured", "425 to 475 °C": "no growth of Cu, with solid Cu2O favoured", "500 to 600 °C": "no growth of Cu", "625 to 650 °C": "self-limited growth"}}, "one_simulated_cycle": {"about": "Cycle 8 of rev-vdW-DF2's simulation at 650 °C, on each nm². Only the largest amounts are given.", "doses": [{"dose": "Cu(hfac)2", "gases_given_off_less_taken_up": {"CO(g)": 3.5, "CF4(g)": 2.8, "CO2(g)": 2.4, "HF(g)": 2.3, "Cu(hfac)2(g)": -1.1, "CF2O(g)": 0.03}, "left_after_its_purge": {"F*": 1.6, "C2*": 0.97, "CF3C(O)CCO*": 0.1, "CCO*": 0.09}}, {"dose": "O2", "gases_given_off_less_taken_up": {"O2(g)": -4.1, "CO2(g)": 1.9, "CO(g)": 0.72}, "left_after_its_purge": {"O*": 4.1, "F*": 2.0}}]}, "simulated_window_up_to_400_°C": {"rev-vdW-DF2": "none", "r²SCAN+rVV10": "none", "optB88-vdW": "none", "RPBE": "none", "agreement": "No functional has one.", "rev-vdW-DF2, if every adsorbate crowds every other": "none", "solids_within_a_cycle": "At 650 °C rev-vdW-DF2 favours solid C after Cu(hfac)2, by 1.21 eV an atom; and Cu2O after O2, by 0.15 eV an atom. The model keeps such atoms on top, for another dose to remove, so a real film may be less pure, or that solid."}}